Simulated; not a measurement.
{"formula": "LiAsO3", "space_group": "C2/c", "property": "elastic stiffness", "method": {"name": "r²SCAN, from the stresses under strains of about 1% with the atoms relaxed, at 0 K", "program": "dft", "known_error": "In our tests of r²SCAN on semiconductors and insulators without moments, the bulk modulus was typically 6% from the measured one (167 crystals), and the shear modulus 4%, mostly too high (57)."}, "notes": ["The constants are the independent ones, in Voigt's notation, with x along a and y in the plane of a and b.", "The first three moduli are a polycrystal's, as Hill's means of Reuss's and Voigt's bounds, and they give the sound speeds and the Debye temperature. The hydrostatic bulk modulus is a single crystal's, in the limit of zero pressure. The minimum conductivity is Cahill's estimate of what vibrations alone would carry in the same solid fully disordered, at high temperature, and isn't the crystal's.", "An elastically stable crystal can still have unstable vibrations.", "The remaining notes are on the crystal's structure and ground state.", "A real form can lie above another if it is made at high pressure or temperature. DFT can also misrank two forms, as r²SCAN puts rutile above anatase, and hcp Co above bcc.", "The gap in r²SCAN is typically 20 to 30% too narrow, by our tests."], "caution": "The crystal's structure or ground state is in some doubt; see the notes after the results.", "structure": {"cell": {"a": 10.147, "b": 9.326, "c": 5.224, "beta": 110.26}, "sites": [["Li", "4e", 0, 0.105, 0.25], ["Li", "4e", 0, 0.7872, 0.25], ["As", "8f", 0.2081, 0.4043, 0.2366], ["O", "8f", 0.1282, 0.2519, 0.126], ["O", "8f", 0.1195, 0.084, 0.6412], ["O", "8f", 0.1385, 0.4653, 0.4814]], "relaxed_in": "r²SCAN", "starting_structure": "a measured one from the Crystallography Open Database"}, "values": {"bulk_modulus_GPa": 52.8, "shear_modulus_GPa": 33.4, "young_modulus_GPa": 82.7, "poisson_ratio": 0.24, "elastically_stable": true, "elastic_constants_GPa": {"C11": 95.0, "C12": 21.8, "C13": 31.1, "C22": 73.5, "C23": 49.5, "C33": 148, "C44": 46.7, "C55": 35.4, "C66": 25.6, "C15": 18.3, "C25": 7.3, "C35": -0.8, "C46": 6.9}, "density_g_per_cm3": 3.72, "hydrostatic_bulk_modulus_GPa": 47.6, "bulk_modulus_bounds_GPa": [47.6, 57.9], "shear_modulus_bounds_GPa": [30.9, 35.8], "universal_anisotropy_index": 1.0, "bulk_over_shear_modulus": 1.58, "young_moduli_along_x_y_z_GPa": [77.8, 54.6, 109], "linear_compressibilities_along_x_y_z_per_TPa": [8.96, 10.8, 1.22], "longitudinal_sound_speed_km_per_s": 5.11, "transverse_sound_speed_km_per_s": 3.0, "mean_sound_speed_km_per_s": 3.32, "debye_temperature_K": 437, "minimum_lattice_thermal_conductivity_W_per_m_K": 1.2}, "measured": ["Measured: density 3.66 g/cm³ (single crystal, pycnometry)."], "ground_state": {"method": "r²SCAN", "program": "dft", "energy_above_hull_meV_per_atom": 27, "magnetic_order": "none"}, "notes_on_the_results": {"notes": ["The remaining notes are on the crystal's structure and ground state.", "The crystal lies 27 meV per atom above another structure of this formula, a measured one (COD 1529820) in space group R-3."]}, "run_times": {"this_property": ["r²SCAN relaxation in a fixed cell for the elastic constants, 9 runs (20 atoms, 90 k-points): from 10 s (5 steps) to 29 s (6 steps) on 16 vCPUs, summing to 2.6 min."]}}